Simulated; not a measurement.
{"material": "amorphous Sb₃₄As₁₃Se₅₃", "nominal_atomic_percent": {"As": 13.0, "Sb": 34.0, "Se": 53.0}, "how_its_cells_were_made": "A learned potential (a NEP) cooled 6 melts of about 100 atoms (starting temperature 1200 K) at 0.7 K/ps, under 0.3 GPa, and another, PET-MAD, annealed them. VASP, in r²SCAN+rVV10 without spin, then relaxed each glass's atoms and volume at 0 K. The melts were cooled under a load, which was chosen to bring six trial glasses near their measured densities. So fast a quench leaves more disorder than a real glass has, and the composition may really crystallise or unmix.", "cell": "Number 1 of 6. One cell's values scatter about the glass's.", "atoms_in_the_cell": {"As": 13, "Sb": 33, "Se": 52}, "structure": {"method": "A learned potential's quench, last relaxed in r²SCAN+rVV10 by our DFT code.", "cubic_cell_side_angstrom": 14.327, "positions_angstrom": {"As": [[3.5, 6.55, 5.9], [7.22, 2.11, 7.56], [3.33, 10.63, 2.02], [0.28, 4.26, 13.54], [5.84, 9.79, 6.8], [4.57, 9.77, 8.95], [8.58, 9.01, 14.08], [0.32, 1.76, 2.21], [7.78, 6.72, 0.42], [12.96, 1.26, 3.99], [2.4, 7.58, 7.79], [11.49, 8.86, 11.78], [3.31, 12.03, 4.05]], "Sb": [[0.86, 10.15, 13.55], [8.39, 13.96, 2.87], [2.77, 4.63, 1.21], [9.52, 13.71, 9.26], [6.92, 0.58, 11.71], [0.49, 13.28, 8.66], [9.93, 1.46, 13.14], [3.11, 4.09, 11.82], [11.86, 12.29, 6.66], [5.28, 4.0, 8.19], [11.96, 12.75, 1.68], [3.56, 12.03, 11.45], [11.47, 2.84, 6.39], [13.26, 3.95, 1.52], [7.65, 5.28, 4.4], [2.66, 8.36, 3.94], [8.84, 5.95, 11.18], [13.55, 7.78, 2.24], [5.25, 7.58, 1.11], [12.39, 12.68, 11.79], [2.6, 0.5, 14.17], [10.5, 6.75, 6.32], [4.64, 0.49, 5.21], [8.76, 10.71, 5.04], [10.08, 5.41, 1.55], [6.03, 11.33, 1.53], [13.71, 2.1, 12.14], [12.85, 5.54, 11.87], [13.42, 7.96, 8.76], [2.36, 2.81, 3.55], [11.58, 3.23, 9.29], [5.34, 7.75, 10.55], [4.03, 0.6, 9.33]], "Se": [[7.28, 6.57, 9.2], [14.13, 3.47, 9.88], [11.69, 10.67, 13.31], [4.09, 2.76, 13.97], [11.68, 7.29, 13.57], [8.89, 3.55, 2.83], [4.78, 5.51, 2.65], [6.1, 9.15, 3.03], [4.67, 13.33, 13.51], [0.14, 9.01, 4.28], [8.8, 12.99, 11.67], [11.35, 6.39, 9.02], [8.99, 13.33, 5.39], [3.01, 10.27, 5.68], [0.2, 11.59, 10.72], [9.24, 7.23, 3.75], [1.51, 11.9, 1.08], [1.64, 0.86, 11.71], [10.88, 11.46, 9.03], [14.3, 11.46, 6.93], [5.71, 7.36, 6.35], [1.23, 7.96, 0.6], [8.83, 4.8, 6.74], [6.24, 14.31, 8.07], [11.29, 10.14, 5.31], [5.47, 3.45, 10.74], [8.94, 11.69, 1.87], [6.62, 2.18, 5.2], [11.88, 0.57, 9.28], [3.22, 2.46, 7.74], [5.71, 12.49, 4.5], [4.21, 1.15, 2.71], [3.39, 6.27, 9.61], [0.39, 5.57, 2.98], [2.98, 12.88, 8.08], [13.92, 1.84, 6.11], [8.76, 2.24, 10.78], [12.28, 5.09, 5.4], [3.58, 6.2, 13.14], [3.24, 9.7, 12.55], [13.45, 13.23, 3.8], [13.41, 13.82, 14.02], [10.47, 3.97, 13.61], [8.15, 9.9, 7.5], [6.92, 5.59, 12.87], [8.93, 8.69, 11.68], [0.1, 7.52, 11.14], [7.54, 1.31, 14.13], [0.47, 6.24, 7.39], [10.64, 0.66, 1.82], [6.45, 9.98, 13.59], [5.82, 11.35, 10.29]]}}, "density": {"method": "The volume that VASP's r²SCAN+rVV10 gave after the learned potential's quench.", "known_error": "It was about 4% under the measured density in 32 chalcogenide glasses and films.", "g_per_cm3": 5.14}, "thermal_conductivity": {"method": "Calculated by the harmonic theory of Allen and Feldman, in r²SCAN+rVV10 without spin, by our plane-wave PAW DFT code. That relaxed the cell's atoms again at its volume, to 0.003 eV/Å, and found its force constants by perturbation theory, at 300 eV and Γ. They were interpolated to 4×4×4 wavevectors, with the long-ranged forces of the Born charges. A mode's diffusivity sums its couplings to the others by the heat flux, and we gave that sum's delta function a Gaussian's standard deviation of 0.34 meV, which is four spacings of the lower half of the modes. The modes have Bose–Einstein statistics, and the structure is frozen at every temperature. Anharmonicity, the long free paths of sound waves, any electrons' heat and a film's interfaces are left out.", "known_error": "It usually reads low, and it failed its check on changes. For about 35 chalcogenide glasses and films at room temperature, it gave a median of about 0.75 of the measured value, and 0.6 to 1.15 for eight in ten. Most bulk selenides read about 0.7, as did Ge₂Sb₂Te₅, the best-measured film, while one laboratory's films and two Te-rich glasses mostly read high. It followed the changes among bulk Ge–Ga–Se glasses, but among like tellurides it did worse than assuming none. Other temperatures are unchecked, and many such glasses soften or crystallise below 600 K.", "at_300_k_w_per_m_k": 0.174, "along_x_y_and_z_at_300_k_w_per_m_k": [0.168, 0.162, 0.191], "by_temperature_w_per_m_k": {"100 K": 0.156, "150 K": 0.166, "200 K": 0.17, "250 K": 0.173, "300 K": 0.174, "400 K": 0.175, "500 K": 0.175, "600 K": 0.176}}, "dielectric_response": {"method": "Perturbation theory in r²SCAN+rVV10 by our DFT code, on one shifted k-point, with the ions' part from the harmonic modes at Γ. One soft mode can dominate that part in a cell.", "known_error": "These weren't checked against measurements, and defect levels in a quenched cell's gap can inflate them. In 99 chalcogenide cells the electronic constant was a median 6% above that of a method in VASP, and the static one 9%. In this cell, the program warned that the k-points may be too few for this response.", "electronic_dielectric_constant": 11.6, "static_dielectric_constant": 24.3, "mean_born_charges_e": {"As": 0.45, "Sb": 2.91, "Se": -1.96}}, "run_times": ["r²SCAN+rVV10 relaxation, perturbation theory with a field and Allen–Feldman sums in our DFT code (98 atoms): 993 s on 16 vCPUs (AMD EPYC)."]}